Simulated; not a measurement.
{"formula": "Bi3AsO7", "space_group": "P-1", "property": "spin–orbit splittings at the band edges", "method": {"name": "r²SCAN with spin–orbit coupling", "program": "dft", "known_error": "In our tests on 11 semiconductors with no atom heavier than tellurium, r²SCAN's split-off energies were typically 5% under the measured ones (in Carrier and Wei, arXiv:cond-mat/0403409), while its gaps are usually too narrow, and its spin splittings have had only one test against measurement (Sakano et al., arXiv:1205.3005)."}, "notes": ["The bands, and so the gap, were made self-consistent with spin–orbit coupling, with no atom moved.", "The crystal has an inversion, which with time reversal keeps every level twofold, so no band's spins are split.", "Coordinates of k are in the reciprocal axes of the conventional cell.", "The remaining notes are on the crystal's structure and ground state.", "With spin–orbit coupling a gap in r²SCAN is usually too narrow, so it needn't be nearer the real one than the gap without."], "values": {"r²SCAN_gap_without_the_coupling_eV": 2.71, "r²SCAN_gap_with_the_coupling_eV": 2.45, "valence_top_at": "near k = (−0.04, 0.33, 0.33)", "conduction_bottom_at": "near k = (0.25, 0.46, 0)", "valence_spin_splitting_meV": 0, "valence_spin_splitting_coefficient_α_eV_Å": 0, "conduction_spin_splitting_meV": 0, "conduction_spin_splitting_coefficient_α_eV_Å": 0}, "structure": {"cell": {"a": 6.341, "b": 7.135, "c": 7.455, "alpha": 74.3, "beta": 89.22, "gamma": 74.87}, "sites": [["Bi", "2i", 0.2324, 0.5858, 0.3506], ["Bi", "2i", 0.2637, 0.5101, 0.8703], ["Bi", "2i", 0.4877, 0.01, 0.2531], ["As", "1a", 0, 0, 0], ["As", "1b", 0, 0, 0.5], ["O", "2i", 0.0851, 0.9411, 0.2659], ["O", "2i", 0.1197, 0.7328, 0.6042], ["O", "2i", 0.1468, 0.737, 0.0314], ["O", "2i", 0.2487, 0.0744, 0.9451], ["O", "2i", 0.2632, 0.0522, 0.518], ["O", "2i", 0.455, 0.3774, 0.1733], ["O", "2i", 0.4675, 0.339, 0.6548]], "relaxed_in": "r²SCAN", "starting_structure": "a guess, made by putting other elements into another crystal's structure, and relaxing or resizing it with learned potentials"}, "ground_state": {"method": "r²SCAN", "program": "dft", "energy_above_hull_meV_per_atom": 63, "magnetic_order": "none"}, "notes_on_the_results": {"notes": ["Without the coupling, neither edge is a threefold level that lies clear of the other bands, so no split-off energy is given.", "The remaining notes are on the crystal's structure and ground state.", "Without spin–orbit coupling, a wide gap in r²SCAN of an oxide of Bi is typically within about 10% of the measured edge of absorption."]}, "run_times": {"this_property": ["r²SCAN+SOC single point with band energies (22 atoms, 36 k-points, with a search for the band edges over many further k-points): 25 s on 16 vCPUs (AMD EPYC)."]}}